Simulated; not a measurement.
{"formula": "K2Cd2O3", "space_group": "P2_1/c", "property": "relaxed structure and formation energy", "method": {"name": "r²SCAN", "program": "dft", "known_error": "On oxides and halides in our tests, it missed measured formation enthalpies by 0.07 eV per atom and volumes by 1% on average. Its competing phases and elements may have used any of our builds. Put on one zero, their energies agreed within 0.13 meV per atom in nine of ten, but about one magnetic run in fifty ended in another state."}, "notes": ["The hull is built from a list of measured and predicted phases of these elements, in the same method. Most of those were relaxed by a learned potential and then loosely by DFT, which in a few left the potential's cell as it was.", "A label such as O1 counts that element's sites, in the structure's order.", "The formation energy is relative to bcc K, hcp Cd and O₂ molecules.", "Our list of phases has no other structure of this formula, so none was compared.", "The gap of an oxide of Zn, Cd, In or tetravalent Sn in r²SCAN is often half the real one."], "values": {"formation_energy_eV_per_atom": -1.286, "energy_above_hull_meV_per_atom": 0, "cohesive_energy_eV_per_atom": 3.05, "band_gap_eV": 1.07, "gap_is_direct": true, "least_direct_gap_eV": 1.07, "density_g_per_cm3": 4.58, "volume_Å3_per_atom": 18.2, "magnetic_order": "none", "dimensions_of_bonding": 3, "is_polar": false, "nearest_neighbours_Å": {"Cd–O": 2.15, "K–O": 2.68}, "neighbours": {"K": "5 O (3 at 2.68 to 2.70 and 2 at 3.06 to 3.23 Å) [1 more O at 3.58 Å]", "Cd": "4 O at 2.15 to 2.24 Å [CdO₄ tetrahedron, angles 89 to 126°]", "O1": "2 Cd at 2.15 Å (180° apart) and 4 K (2 at 2.68 and 2 at 2.69 Å)", "O2": "3 Cd (1 at 2.17, 1 at 2.23 and 1 at 2.24 Å) and 3 K (1 at 2.70, 1 at 3.06 and 1 at 3.23 Å)"}, "shortest_distances_of_other_pairs_Å": {"Cd–Cd": 3.2, "K–Cd": 3.34, "K–K": 3.48}, "lowest_mixture_of_other_formulas": [{"formula": "K2CdO2", "space_group": "Pbcn", "share_of_atoms": 0.714, "formation_energy_eV_per_atom": -1.298, "structure_is_from": "the Materials Project"}, {"formula": "CdO", "space_group": "Fm-3m", "share_of_atoms": 0.286, "formation_energy_eV_per_atom": -1.257, "structure_is_from": "the Materials Project"}], "energy_above_that_mixture_meV_per_atom": 0}, "measured": ["Measured at an unlisted temperature: a = 6.417 Å, b = 6.723 Å, c = 6.586 Å and β = 116.00° (Vielhaber and Hoppe, Zeitschrift für anorganische und allgemeine Chemie 382, 270, 1971; COD 1528164). The relaxed volume is 0.3% smaller. In the measured cell, the relaxed fractional coordinates put every atom within 0.20 Å of its measured place.", "Measured: volume 18.24 Å³/atom (diffraction)."], "structure": {"cell": {"a": 6.423, "b": 6.629, "c": 6.768, "beta": 117.88}, "sites": [["K", "4e", 0.1596, 0.1546, 0.4118], ["Cd", "4e", 0.3386, 0.6262, 0.5773], ["O", "2a", 0, 0, 0], ["O", "4e", 0.3704, 0.5986, 0.2626]], "relaxed_in": "r²SCAN", "before_relaxation": {"source": "a measured one from the Crystallography Open Database", "space_group": "P2_1/c", "cell": {"a": 6.417, "b": 6.723, "c": 6.586, "beta": 116}, "sites": [["K", "4e", 0.1809, 0.1498, 0.4224], ["Cd", "4e", 0.33, 0.6243, 0.5676], ["O", "2a", 0, 0, 0], ["O", "4e", 0.3984, 0.6144, 0.2673]]}}, "notes_on_the_results": {"notes": ["DFT reaches this structure both by itself and after a learned potential has taken the relaxation's first steps. No distortion of lower symmetry was looked for, except any that an order of spins or orbitals brings, so the crystal may be unstable against one.", "Through its 4 O, Cd shares an edge with 1 Cd, and corners with 5 Cd (Cd–O–Cd 117 to 180°). That count leaves out K.", "The relaxed crystal is itself among the listed phases, one from the Materials Project, and the Materials Project or the COD lists a sample in its space group.", "No moments survive from a start with parallel spins.", "The band gap is direct, at Γ."]}, "run_times": {"relaxation_and_ground_state": ["r²SCAN single point, 3 runs (14 atoms): from 13 s to 27 s (both of those: 36 k-points, spin-polarised) on 4 vCPUs (Intel Xeon), summing to 60 s.", "r²SCAN relaxation, 2 runs (14 atoms, 6 steps): 11 s (3×3×3 k-mesh) and 18 s (36 k-points) on 4 vCPUs.", "r²SCAN single point with band energies (14 atoms, 36 k-points, bands at 105 k-points): 8 s on 16 vCPUs (AMD EPYC).", "r²SCAN single point with band energies, 3 runs (14 atoms, 36 k-points): from 13 s (bands at 5 k-points) to 15 s (bands at 10 k-points) on 4 vCPUs, summing to 41 s.", "Together these used 11 vCPU-minutes."]}}